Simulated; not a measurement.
{"formula": "Mg3(PO4)2", "space_group": "P2_1/c", "property": "Seebeck coefficient against doping and temperature", "of": {"carriers": "holes"}, "method": {"name": "Boltzmann equation at a constant relaxation time, on HSE06's bands with spin–orbit coupling, as our own script fitted them to its levels and r²SCAN's", "program": "The DFT code and BoltzTraP2 26.3.1", "known_error": "In our only tests with gaps over 1 eV in r²SCAN, on three oxides and TiCoSb, whose gaps reach 2.2 eV, it fell short of all 14 measured coefficients, typically by a third. Our checks add no k-points between the lines that a note describes, so a value can occasionally be off by several times what they show, above all where many bands cross near an edge, as in a supercell."}, "notes": ["Each mass is that of one parabolic band with as many holes and the same conductivity or Seebeck coefficient.", "The values without an axis are for grains of all orientations side by side. In so low a symmetry the axes are the conductivity's principal ones, which are found anew at each doping and temperature.", "While one sign of carrier conducts, the coefficient depends on how the relaxation time changes with energy, and not on its length. The second set of values has scattering in proportion to the density of states, which in doped crystals missed measurements by more, nearly always falling short, and sometimes had the wrong sign.", "Doping only moves the Fermi level in the static crystal's bands, which is crude at 10²¹ per cm³. Phonon drag and polarons are left out, and whether the crystal can be so doped or so heated isn't calculated.", "The remaining notes are on the crystal's structure and ground state.", "The gap in r²SCAN is typically 20 to 30% too narrow, by our tests."], "caution": "Some of these results are doubtful; see the notes after them.", "values": {"net_doping_per_cm3": [1e+18, 1e+19, 1e+20, 1e+21], "seebeck_coefficient_microvolt_per_K": {"300 K": [794, 596, 398, 200], "600 K": [833, 634, 436, 235], "900 K": [849, 651, 452, 251]}, "seebeck_coefficient_with_scattering_by_density_of_states_microvolt_per_K": {"300 K": [786, 588, 391, 202], "600 K": [853, 654, 456, 258], "900 K": [871, 672, 474, 274]}, "seebeck_coefficient_by_axis_microvolt_per_K": {"best conducting": {"300 K": [792, 593, 395, 196], "600 K": [826, 628, 429, 227], "900 K": [838, 640, 441, 240]}, "second": {"300 K": [786, 587, 389, 192], "600 K": [834, 636, 437, 237], "900 K": [854, 656, 457, 257]}, "third": {"300 K": [840, 641, 442, 241], "600 K": [872, 673, 475, 273], "900 K": [894, 695, 497, 296]}}, "conductivity_over_relaxation_time_1e18_per_ohm_m_s": {"300 K": [0.004, 0.04, 0.4, 3.9], "600 K": [0.0035, 0.035, 0.35, 3.4], "900 K": [0.003, 0.03, 0.3, 2.9]}, "conductivity_over_relaxation_time_by_axis_1e18_per_ohm_m_s": {"best conducting": {"300 K": [0.009, 0.09, 0.9, 8.7], "600 K": [0.0074, 0.074, 0.74, 7.2], "900 K": [0.0061, 0.061, 0.61, 5.9]}, "second": {"300 K": [0.0021, 0.021, 0.21, 1.9], "600 K": [0.0018, 0.018, 0.17, 1.7], "900 K": [0.0015, 0.015, 0.15, 1.5]}, "third": {"300 K": [0.001, 0.01, 0.1, 1.1], "600 K": [0.0012, 0.012, 0.12, 1.3], "900 K": [0.0013, 0.013, 0.13, 1.3]}}, "fermi_level_below_the_valence_band_top_eV": {"300 K": [-0.18, -0.12, -0.06, 0.01], "600 K": [-0.41, -0.29, -0.17, -0.04], "900 K": [-0.64, -0.46, -0.28, -0.1]}, "conductivity_mass_in_electron_masses": {"300 K": [7.0, 7.0, 7.0, 7.2], "600 K": [8.1, 8.1, 8.2, 8.4], "900 K": [9.5, 9.5, 9.5, 9.8]}, "seebeck_mass_in_electron_masses": {"300 K": [10, 10, 10, 9.6], "600 K": [6.9, 6.9, 6.9, 6.4], "900 K": [5.2, 5.2, 5.2, 4.9]}, "highest_power_factor_over_relaxation_time_1e10_W_per_m_K2_s": {"300 K": 16, "600 K": 19, "900 K": 18}, "doping_at_that_power_factor_per_cm3": {"300 K": 1e+21, "600 K": 1e+21, "900 K": 1e+21}, "seebeck_coefficient_at_that_power_factor_microvolt_per_K": {"300 K": 200, "600 K": 235, "900 K": 251}, "gap_of_these_bands_eV": 7.3}, "structure": {"cell": {"a": 5.899, "b": 4.735, "c": 10.198, "beta": 90.6}, "sites": [["Mg", "2a", 0, 0, 0], ["Mg", "4e", 0.2614, 0.0121, 0.7228], ["P", "4e", 0.2444, 0.5756, 0.903], ["O", "4e", 0.033, 0.7306, 0.8384], ["O", "4e", 0.2249, 0.2454, 0.3957], ["O", "4e", 0.2437, 0.6876, 0.0445], ["O", "4e", 0.442, 0.6911, 0.8231]], "relaxed_in": "r²SCAN", "starting_structure": "a calculated one from the Materials Project"}, "ground_state": {"method": "r²SCAN", "program": "dft", "energy_above_hull_meV_per_atom": 0, "magnetic_order": "none"}, "notes_on_the_results": {"notes": ["The holes are so heavy that they may hop rather than move in bands, which the calculation assumes.", "The bands are r²SCAN's, corrected by a fit to HSE06's own levels at 38 k-points. Near the edges the fit misses a point that is left out of it by about 1 meV, on average.", "The bands have a gap of 7.30 eV, against a gap of 6.17 eV in r²SCAN with spin–orbit coupling.", "Within 0.3 eV of their top, the valence bands have maxima at Γ (one valley) and at the zone-boundary point k = (0, 0.5, 0) (one valley, 0.02 eV lower). Here k is in the reciprocal axes of the conventional cell. Valleys with a barrier of under 15 meV between them count as one. Where two bands cross, the interpolation can make the crossing look like a valley.", "The sums count the calculated bands' states within 1.2 eV of the band edges, with BoltzTraP2's limit on the Fermi function's argument (fd._FD_XMAX) set to 60. For the second set, our script finds the mean squared velocity at each energy in bins of 0.005 meV, on up to eight randomly shifted k-meshes.", "BoltzTraP2 interpolated the bands from 850 k-points that symmetry leaves distinct, and misses further points near the edges by about 1 meV. The crystal's lattice planes lie up to 10.2 Å apart, so each k-point near a band edge was put on a line of 16 across the zone, at right angles to those planes. As a check, the sums were repeated with lines of half as many, and with a Fourier series that is smoother from one line to the next, each time with other random shifts. That changes the given tables of Seebeck coefficients and conductivities by 3% or less, with a coefficient's size taken as at least 86 μV/K and at most 500.", "The highest power factor is sought among the dopings of 10¹⁷ to 10²¹ per cm³ that give the coefficient the carriers' own sign, and leave the Fermi level within 0.5 eV of the gap. At 300, 600 and 900 K it is still rising at one of those limits."]}, "run_times": {"this_property": ["r²SCAN+SOC single point with band energies, 6 runs (26 atoms, 36 k-points): from 11 s (bands at 8 k-points) to 44 s (bands at 46 k-points) on 16 vCPUs (AMD EPYC), summing to 2.8 min.", "Gaussian-process model of a hybrid's correction to the bands, 3 runs: 1 to 2 s each on 4 vCPUs (AMD EPYC), summing to 5 s.", "HSE06+SOC single point with band energies, 4 runs (26 atoms, 18 k-points, light settings): from 64 s (bands at 6 k-points) to 83 s (bands at 9 k-points) on 32 vCPUs (AMD EPYC), summing to 4.9 min.", "r²SCAN+SOC single point with band energies, 8 runs (26 atoms, 36 k-points): from 42 s to 9.1 min (both of those: bands at 86 k-points) on 16 vCPUs (Intel Xeon), summing to 25 min.", "BoltzTraP2, band interpolation and Boltzmann transport, 3 runs (26 atoms, 14 bands): from 24 s (432 irreducible k-points) to 37 s (850 irreducible k-points) on 4 vCPUs, summing to 94 s.", "BoltzTraP2, band interpolation and search for valleys (26 atoms, 14 bands, 166 irreducible k-points): 4 s on 4 vCPUs (AMD EPYC).", "Together these used 10 vCPU-hours."]}}